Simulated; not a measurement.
{"formula": "TlCdClF2", "space_group": "P4mm", "property": "effective masses", "method": {"name": "r²SCAN+rVV10 without spin–orbit coupling or phonons, as the bare bands' conductivity masses, averaged over each edge's carriers at 300 K", "program": "The DFT code and BoltzTraP2 26.3.1", "known_error": "In our tests against HSE06 with spin–orbit coupling, r²SCAN's mean masses were 8% off for the electrons of 12 semiconductors and 13% off for the holes of nine, which were mostly too light."}, "notes": ["A carrier's mass is the harmonic mean over directions.", "The distance to the next band is the least at one k-point, among the states within 0.1 eV of the edge.", "Spin–orbit coupling on its heavy atoms can change the masses markedly.", "Values are capped at 50 mₑ. A heavier mass is only rough, and the interpolation's noise can make it far too light.", "The remaining notes are on the crystal's structure and ground state.", "Without spin–orbit coupling, the gap in r²SCAN+rVV10 of a halide of Tl or Pb is typically about 10% too narrow."], "caution": "The crystal's structure or ground state is in some doubt; see the notes after the results.", "structure": {"cell": {"a": 4.414, "c": 5.308}, "sites": [["Tl", "1a", 0, 0, 0], ["Cd", "1b", 0.5, 0.5, 0.3839], ["Cl", "1b", 0.5, 0.5, 0.8614], ["F", "2c", 0.5, 0, 0.3306]], "relaxed_in": "r²SCAN+rVV10", "starting_structure": "a calculated one, made by putting other elements into a structure from the Materials Project or the Crystallography Open Database and relaxing it with the learned potential PET-OMat"}, "values": {"electron_mass_mₑ": 0.58, "electron_masses_by_direction_mₑ": {"in the ab plane": 0.59, "along c": 0.55}, "electron_density_of_states_mass_mₑ": 0.57, "effective_density_of_conduction_states_at_300_K_per_cm3": 1.1e+19, "conduction_bottom_at": "Γ", "distance_to_the_next_conduction_band_eV": 2.83, "hole_mass_mₑ": 0.91, "hole_masses_by_direction_mₑ": {"in the ab plane": 0.61, "along c": "over 50"}, "hole_density_of_states_mass_mₑ": 3.5, "effective_density_of_valence_states_at_300_K_per_cm3": 1.6e+20, "valence_top_at": "X", "distance_to_the_next_valence_band_eV": 1.19}, "ground_state": {"method": "r²SCAN+rVV10", "program": "dft", "energy_above_hull_meV_per_atom": 62, "magnetic_order": "none"}, "notes_on_the_results": {"notes": ["Holes, whose edge lies at X: 0.61 mₑ in the ab plane and 120 along c, with a harmonic mean of 0.91. Their density-of-states mass, with all bands and valleys, is 3.47 mₑ. At the edge's own wavevector, the next band lies 1.73 eV lower. Among the states within 0.1 eV of the edge, that vertical distance falls to about 1.19 eV.", "The remaining notes are on the crystal's structure and ground state.", "The crystal's relaxation began in space group Cm with 5 atoms in the primitive cell, and ended within 0.03 Å of the higher symmetry of space group P4mm.", "The crystal's strongest bonds, judged by their lengths, formed layers before its relaxation, and now form a three-dimensional network."]}, "run_times": {"this_property": ["r²SCAN+rVV10 single point with band energies, 2 runs (5 atoms, 96 k-points): 8 s (bands at 141 k-points) and 25 s (bands at 267 k-points) on 4 vCPUs.", "r²SCAN+rVV10 single point with band energies, 3 runs (5 atoms, 96 k-points): from 4 s (bands at 306 k-points) to 6 s (bands at 320 k-points) on 16 vCPUs (AMD EPYC), summing to 15 s.", "BoltzTraP2, band interpolation and Boltzmann transport (5 atoms, 2 bands, 674 irreducible k-points): 10 s on 4 vCPUs (AMD EPYC).", "Together these used 6.9 vCPU-minutes."]}}